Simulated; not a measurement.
{"formula": "YPuCl6", "space_group": "C2", "property": "magnetic ground state among collinear orders", "method": {"name": "r²SCAN+rVV10", "program": "our DFT code", "known_error": "On compounds of Ce, Yb and the actinides in our tests, it told rightly whether a magnet has a net moment or is an antiferromagnet in 29 of 41, and gave moments to 30 of 43 that have no magnetic order."}, "notes": ["The moments are spins alone, and a site's is that within a sphere whose radius is about 0.4 of its atom's shortest bond.", "The values with spin–orbit coupling rest on a further run, with no atom moved and the spins started along c. All the others leave it out. A small change in an actinide's spin doesn't show that the coupling matters little.", "A partly filled 5f shell has several states in r²SCAN, and a calculation can end in one that is up to 0.1 eV per atom above the lowest, with another gap and another ranking of the magnetic orders.", "The moments on plutonium are the spins alone, without the orbital moment, which opposes the spin and is usually as large or larger. The real moments on plutonium, and their order, may be quite different, or they may vanish. With five 5f electrons plutonium's real moment is about 1 μB at most, and with six it is zero, so a larger spin here doesn't mean a larger real moment.", "r²SCAN puts the filled 5f levels of plutonium too high and the empty ones too low, so the real gap may be much wider than r²SCAN's, as it was by 1.5 to 2 eV in our tests of three dioxides.", "With spin–orbit coupling a gap in r²SCAN+rVV10 is usually too narrow, so it needn't be nearer the real one than the gap without."], "caution": "Some of these results are doubtful; see the notes after them.", "values": {"magnetic_order": "ferromagnetic", "kind_of_order_is_decided_in_this_method": false, "net_moment_μB_per_formula_unit": 5.0, "magnetisation_T": 0.24, "site_moments_μB": {"Pu": 4.71}, "with_spin_orbit": {"sizes_of_spin_moments_μB": {"Pu": 4.54}, "net_spin_moment_μB_per_formula_unit": 4.85}, "without_it_on_the_same_k_points": {"sizes_of_spin_moments_μB": {"Pu": 4.71}, "net_spin_moment_μB_per_formula_unit": 5.0}, "list_of_orders": [{"order": "parallel spins", "energy_meV_per_magnetic_atom": 0}, {"order": "spins opposed in none of the Pu–Pu pairs at 6.26 Å, none at 6.98 Å and all at 7.02 Å", "energy_meV_per_magnetic_atom": 0.1}, {"order": "spins opposed in all of the Pu–Pu pairs at 6.26 Å, none at 6.98 Å and all at 7.02 Å", "energy_meV_per_magnetic_atom": 0.1}, {"order": "spins opposed in all of the Pu–Pu pairs at 6.26 Å, none at 6.98 Å and none at 7.02 Å", "energy_meV_per_magnetic_atom": 0.3}]}, "structure": {"cell": {"a": 6.978, "b": 12.178, "c": 6.255, "beta": 111.86}, "sites": [["Y", "2a", 0, 0, 0], ["Pu", "2a", 0, 0.3317, 0], ["Cl", "4c", 0.2207, 0.1604, 0.2575], ["Cl", "4c", 0.2377, 0.9927, 0.7564], ["Cl", "4c", 0.2482, 0.3446, 0.7524]], "relaxed_in": "r²SCAN+rVV10", "starting_structure": "a calculated one from the Open Quantum Materials Database"}, "ground_state": {"method": "r²SCAN+rVV10", "program": "our DFT code", "energy_above_hull_meV_per_atom": 66}, "repeats": [{"of": "relaxation and ground state", "report": ["VASP relaxed YPuCl₆ again in r²SCAN+rVV10, from our DFT code's structure but with its own starting spins, with VASP's own PAW files and energies of the elements. Our DFT code's values are in brackets.", "It has space group C2, with a = 6.973 Å (6.978 Å), b = 12.163 Å (12.178 Å), c = 6.258 Å (6.255 Å), β = 111.84° (111.86°), and no atom shifted by more than 0.003 Å within the cell.", "Formation energy: −2.534 eV per atom (−2.544).", "Volume: 30.79 Å³ per atom (30.83).", "Gap: 1.11 eV (1.13).", "Net moment: 5.00 μB per formula unit (5.00).", "Largest site moment: 4.69 μB (4.71).", "Magnetism: undecided, since the lowest states are too close to rank with confidence. One has opposed spins and no net moment, and the results here are for another, which is ferromagnetic, with a net moment of 5.00 μB per formula unit (μ₀M = 0.237 T). The moments within atomic spheres, whose radii are about 0.4 of each atom's shortest bond and so grow with it, are Pu 4.69 μB.", "This is the lowest state found from six collinear starts. On the structure relaxed from parallel spins, rougher runs with fewer k-points give the states these energies in meV per Pu, by the share of Pu–Pu pairs that are opposed: parallel, 0; none at 6.26 Å, none at 6.97 Å and all at 7.01 Å, +0.1; all at 6.26 Å, none at 6.97 Å and none at 7.01 Å, +0.1; all at 6.26 Å, none at 6.97 Å and all at 7.01 Å, +0.2. With each relaxed and with the full k-points, the best other state lies within 0.1 meV per Pu of it. The list leaves out further states, from +0.2 up."], "run_times": {"this_calculation": ["VASP, r²SCAN+rVV10 single point, 5 runs (8 atoms, spin-polarised, light settings): from 4.6 min (3×3×3 k-mesh) to 6.3 min (40 k-points) on 4 vCPUs, summing to 26 min.", "VASP, r²SCAN+rVV10 single point, 5 runs (16 atoms, spin-polarised, light settings): from 2.5 min (15 k-points) to 7.1 min (20 k-points) on 16 vCPUs, summing to 24 min.", "The learned potential PET-OMat, finite-difference Hessian to precondition DFT's relaxation, 4 runs: from 8 s (8 atoms) to 11 s (16 atoms) on 4 vCPUs (AMD EPYC), summing to 38 s.", "VASP, r²SCAN+rVV10 relaxation, 3 runs (8 atoms, spin-polarised, 3 steps): from 6.1 min (3×3×3 k-mesh) to 13 min (96 k-points) on 16 vCPUs, summing to 31 min.", "VASP, r²SCAN+rVV10 relaxation (16 atoms, 48 k-points, spin-polarised, 3 steps): 21 min on 32 vCPUs (AMD EPYC).", "VASP, r²SCAN+rVV10 single point with band energies (8 atoms, 96 k-points, bands at 142 k-points, spin-polarised): 13 min on 16 vCPUs (AMD EPYC).", "Together these used 31 vCPU-hours."]}}], "notes_on_the_results": {"notes": ["By their coarse meshes of k-points, the list's energies can be several meV off.", "The lowest orders that were compared lie within 1 meV per magnetic atom of each other, so in this method the crystal would order only below about 10 K, if at all, unless other pairs of spins couple more strongly.", "The magnetic order is undecided, since the lowest states are too close to rank with confidence. One of them has opposed spins and no net moment, and the values are for another.", "No state is clearly lower than this one, of those found from seven collinear starts. The list's distances and energies, per Pu, are from rougher runs with fewer k-points, on the structure relaxed from parallel spins. With the two compared states relaxed and with the full k-points, the best other state (spins opposed in none of the pairs at 6.26 Å, all at 6.98 Å and half at 7.02 Å) lies 0.1 meV per Pu lower. That is so slight that parallel spins are shown by convention. The list leaves out further states, from +0.5 up."]}}